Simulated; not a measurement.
{"formula": "TaWAl6", "space_group": "P4/mmm", "property": "optical response and colour of a metal", "method": {"name": "r²SCAN", "program": "dft", "known_error": "In our tests on 21 metals, its reflectance near 633 nm missed the measured one by 4 percentage points in the median, but by 19 to 28 in copper, TiN and AuAl₂, and in an earlier test by 38 in VN."}, "notes": ["The spectrum is that of independent particles, without local fields or spin–orbit coupling. The free electrons' damping isn't calculated, but taken as 0.1 eV. The transitions between bands are smeared by 0.1 eV, and their lifetimes, which would smooth peaks and dips, are left out.", "A reflectance is a flat surface's at normal incidence, and the colour is that of its mirror reflection in daylight. They and ε are means over polarisations. The film is free-standing and has that mean ε, and the sunlight is AM1.5G. The sphere is far smaller than the wavelength, and a value for a range is a mean over photon energy.", "The lowest plasmon is taken as the first energy at which ε₁ rises through zero with an ε₂ under 2, or under 5 if that zero is sharp. The strongest peak of energy loss can lie far higher. Over 8 eV ε₁ often grazes zero, so the plasmon can be many eV wide, and another zero could have counted. Its energy hasn't been tested against measurement."], "structure": {"cell": {"a": 3.822, "c": 8.36}, "sites": [["Ta", "1a", 0, 0, 0], ["W", "1d", 0.5, 0.5, 0.5], ["Al", "1b", 0, 0, 0.5], ["Al", "1c", 0.5, 0.5, 0], ["Al", "4i", 0, 0.5, 0.2534]], "relaxed_in": "r²SCAN", "starting_structure": "a guess, made by putting other elements into another crystal's structure, and relaxing or resizing it with learned potentials"}, "values": {"unscreened_plasma_energy_of_free_electrons_eV": 3.44, "least_unscreened_plasma_energy_over_polarisations_eV": 3.27, "polarisation_of_plasmon_and_onset": "none, as they are those of the mean ε", "lowest_plasmon_eV": 18.38, "interband_onset_eV": null, "reflectance_percent": {"450 nm": 54, "550 nm": 48, "633 nm": 52, "650 nm": 51}, "permittivity_at_633_nm": {"ε1": 22, "ε2": 26}, "interband_ε2": {"0.5 eV": 43, "0.75 eV": 19, "1 eV": 12, "1.25 eV": 8.6, "1.5 eV": 8.6, "2 eV": 26, "3 eV": 25, "5 eV": 13}, "colour_CIELAB": {"L*": 76, "a*": 3, "b*": -4, "C*": 6}, "sunlight_absorbed_by_an_opaque_piece_percent": 50, "daylight_through_a_10_nm_film_percent": 18, "width_of_hyperbolic_range_eV": 0.0, "absorption_of_a_small_sphere_in_water_um2_per_um3": {"400 to 700 nm": 6.1, "700 to 1350 nm": 4.5}, "mean_interband_ε2_from_800_to_2500_nm": 16}, "ground_state": {"method": "r²SCAN", "program": "dft", "energy_above_hull_meV_per_atom": 32, "magnetic_order": "none"}, "notes_on_the_results": {"notes": ["The free electrons' plasma energy is 3.44 eV (3.5 across c and 3.3 along c). The mean ε₁ first rises through zero at 0.93 eV, but with an ε₂ of 16 that is too damped to count as a plasmon. The lowest zero that is sharp, or has little loss, is the plasmon at 18.38 eV.", "Up to 8 eV, the mean ε₂ of the transitions between bands has a local peak of 32 at 3.2 eV. It is already over 1 at 0.3 eV, the lowest energy that is looked at, so no onset is given. A clear window, in which it stays under 1 just above the plasmon, is looked for only where the plasmon lies under 5 eV.", "At 633 nm, by axis, ε is 16 + 18i across c and 33 + 42i along c. Depending on the polarisation, it reflects 47% across c and 61% along c, a contrast of 14 points.", "Between 0.5 and 5 eV, a small sphere of it in water absorbs with its most prominent peak at 1.10 eV, where its cross-section for each volume is 8.6 μm² per μm³ and ε is −0.35 + 8.9i for the polarisation that absorbs most. By 5 eV that cross-section has risen further, to 41. The sphere's plasmon needs ε₁ near −3.5 and a small ε₂.", "From 2.56 eV to 3.43 eV, ε₁ is negative for one polarisation and positive for another, and that is the widest of several such stretches. But to count as hyperbolic it has to be larger in size than ε₂ in both, and no such range is 0.05 eV wide. Within that stretch it comes nearest at 2.96 eV, where ε is 22 + 26i across c and −5.9 + 23i along c."]}, "run_times": {"this_property": ["r²SCAN single point with independent-particle optics (8 atoms, 486 k-points, 72 bands, k·p interpolation between the k-points): 41 s on 4 vCPUs (AMD EPYC)."]}}